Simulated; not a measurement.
{"material": "amorphous Si₉₀Sr₁₀ oxide", "family": "silicate glasses and oxynitrides", "design": {"base": "Si", "second": "Sr", "second_percent": 10, "third": null, "third_percent": 0, "fourth": null, "fourth_percent": 0, "nitrogen": 0}, "nominal_atomic_percent": {"O": 65.52, "Si": 31.03, "Sr": 3.45}, "method": "The learned potential PET-MAD-S 1.6 cooled 6 melts of about 100 atoms (starting temperature 4200 to 4500 K) at 91 to 99 K/ps, with its pressure corrected to DFT's, to 45% of their starting temperature, and then to 300 K in a few ps. r²SCAN+rVV10 then relaxed each glass's atoms and volume at 0 K. Springs kept the hot anions from pairing. So fast a quench leaves more disorder than a real glass has, and the composition may really crystallise or unmix. VASP then calculated the cells in r²SCAN+rVV10 at one k-point, without spin. A cell counts as relaxed if no force is over 0.15 eV/Å. A learned potential proposes how the ions follow a strain or a field, and directions in which it slides are pinned. That can leave one cell's modulus a fifth too high. The moduli are Voigt's averages, an upper bound. Neighbours are counted within 1.32 times the cation's usual distance to its three nearest anions, and their means are over the cations. The mean bond length averages each kind of bond's median. The formation energy is from the elements' crystals and molecules, whose runs had their own cutoff and k-meshes, with no correction. The electrons' responses are plain r²SCAN's. The spectrum is of independent electrons on a finer mesh, with the empty bands raised by HSE06's shift. Tauc's line is fitted where α is 30,000 to 200,000 per cm, and no gap is given where it ends well below the cells' lowest transitions. The index is at 633 nm, from ε∞ in a finite field, with that spectrum's dispersion.", "check_against_measurements": {"summary": "Against measurements on dense films and bulk glasses of oxides and oxynitrides, this method's mean error, and its root-mean-square error in a change, were: density 1% low and 5% (45 cases); Young's modulus 18% low and 21% (29 cases); index 1% high and 3% (34 cases); dielectric constant κ 3% low and 37% (76 cases); Tauc gap 13% low and 23% (31 cases, and 1 with no value). Over amorphous materials of all sorts, they were 1% high and 2% for 50 bond lengths, and 1% high and 13% for 53 coordination numbers. No formation energy or thermal conductivity was compared.", "properties": {"density": {"bar": "met", "least_change_taken_as_resolved": "12%"}, "Young's modulus": {"bar": "missed, with an error in a change of 21% (23% among films), against a bar of 11% and 64% for predicting no change", "least_change_taken_as_resolved": "26%"}, "refractive index": {"bar": "missed, with an error in a change of 4.1% among films, against a bar of 3.5% and 19% for predicting no change", "least_change_taken_as_resolved": "7%"}, "dielectric constant κ": {"bar": "missed, with an error in a change of 37% (45% among films), against a bar of 15% and 90% for predicting no change", "least_change_taken_as_resolved": "45%"}, "Tauc gap": {"bar": "missed, with an error in a change of 23%, against a bar of 9% and 39% for predicting no change", "least_change_taken_as_resolved": "26%"}, "mean bond length": {"bar": "missed, with an error in a change of 2.7% among films, against a bar of 2% and 22% for predicting no change", "least_change_taken_as_resolved": "4%"}, "mean coordination number": {"bar": "missed, with an error in a change of 13% (15% among films), against a bar of 10% and 69% for predicting no change", "least_change_taken_as_resolved": "17%"}}}, "density_g_per_cm3": {"mean": 2.45, "standard_error": 0.028, "cells": 6}, "youngs_modulus_gpa": {"mean": 64.396, "standard_error": 3.825, "cells": 6}, "refractive_index": {"mean": 1.496, "standard_error": 0.009, "cells": 4}, "static_dielectric_constant": {"mean": 4.687, "standard_error": 0.055, "cells": 4}, "tauc_gap_ev": {"mean": 7.085, "standard_error": 0.069, "cells": 4}, "mean_coordination": {"mean": 4.159, "standard_error": 0.034, "cells": 6}, "mean_bond_length_angstrom": {"mean": 1.753, "standard_error": 0.009, "cells": 6}, "formation_energy_ev_per_atom": {"mean": -2.999, "standard_error": 0.003, "cells": 6}, "reuss_lower_bound_on_youngs_modulus_gpa": 58.846, "neighbours": {"O": {"Si": {"number": 1.893, "median_distance_angstrom": 1.623}, "Sr": {"number": 0.298, "median_distance_angstrom": 2.577}}, "Si": {"O": {"number": 4.0, "median_distance_angstrom": 1.623}}, "Sr": {"O": {"number": 5.571, "median_distance_angstrom": 2.577}}}, "spectrum": {"note": "Near and below the gap it includes the defect states that so fast a quench leaves.", "photon_energy_ev": [6.1, 6.6, 7.1, 7.6, 8.1, 8.6, 9.1, 9.6, 10.1], "epsilon_2": [0.013, 0.034, 0.053, 0.093, 0.176, 0.335, 0.6, 0.879, 1.17]}, "notes_on_the_results": {"remarks": ["HSE06's highest filled and lowest empty levels at Γ, which may be a defect's, lie 5.67, 5.44, 5.52, 5.53 eV apart in the cells. It puts the six levels on each side of the gap 1.08 eV further apart, on average, than r²SCAN does.", "Tauc's line is fitted to the cells' mean r²SCAN spectrum of independent electrons, raised by that much, where α is 30,000 to 200,000 cm⁻¹. α first reaches 10,000 cm⁻¹ at 7.05 eV and 100,000 cm⁻¹ at 8.75 eV.", "The cells' own indices are 1.491, 1.500, 1.517, 1.476, and those cells' mean density is 2.469 g/cm³."]}, "run_times": ["melt and quench on the learned potential PET-MAD-S 1.6, 3 runs (99 atoms): 7,955 to 8,727 s each on 4 vCPUs (AMD EPYC).", "r²SCAN+rVV10 relaxation in VASP, 6 runs (99 to 101 atoms): 446 to 952 s each on 16 vCPUs (AMD EPYC, Intel Xeon).", "r²SCAN response to a field in VASP, 4 runs (99 to 101 atoms): 874 to 2,498 s each on 16 vCPUs (AMD EPYC, Intel Xeon).", "r²SCAN response to a field in VASP (again, by damped steps, as the Born charges had missed their sum rule), 3 runs (99 to 101 atoms): 1,184 to 2,813 s each on 16 vCPUs (AMD EPYC, Intel Xeon).", "r²SCAN+rVV10 force constants in VASP, 4 runs (99 to 101 atoms): 388 to 1,274 s each on 16 vCPUs (AMD EPYC, Intel Xeon).", "r²SCAN+rVV10 elastic constants in VASP, 6 runs (99 to 101 atoms): 616 to 2,076 s each on 16 vCPUs (AMD EPYC, Intel Xeon).", "HSE06 levels in VASP, 4 runs (99 to 101 atoms): 151 to 203 s each on 16 vCPUs (AMD EPYC, Intel Xeon).", "r²SCAN optical spectrum in VASP, 4 runs (99 to 101 atoms): 432 to 809 s each on 16 vCPUs (AMD EPYC, Intel Xeon).", "melt and quench on the learned potential PET-MAD-S 1.6 (with VASP's single points, to correct its pressure), 3 runs (101 atoms): 6,397 to 6,821 s each on 4 vCPUs (AMD EPYC)."]}